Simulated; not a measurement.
{"formula": "Y", "space_group": "P6_3/mmc", "property": "a calculation that gave no result", "of": {"calculation": "magnetocrystalline anisotropy", "settings": {"functional": "r2SCAN", "self-consistent": false}}, "method": {"name": "magnetocrystalline anisotropy, for the crystal as relaxed in r²SCAN", "program": "dft"}, "notes": ["The remaining notes are on the crystal's structure and ground state.", "A crystal with this formula and space group has been made, but this one began from another, predicted structure, and needn't have the same arrangement of atoms.", "r²SCAN can give a metal moments that are too large, or that the real one lacks, and can choose the wrong order."], "structure": {"cell": {"a": 3.63, "c": 11.789}, "sites": [["Y", "2a", 0, 0, 0], ["Y", "2c", "1/3", "2/3", 0.25]], "relaxed_in": "r²SCAN", "starting_structure": "a calculated one from the Alexandria database"}, "ground_state": {"method": "r²SCAN", "program": "dft", "energy_above_hull_meV_per_atom": 31, "magnetic_order": "antiferromagnetic"}, "notes_on_the_results": {"notes": ["The anisotropy is not settled, since the spins' response to spin–orbit coupling could not be solved.", "The remaining notes are on the crystal's structure and ground state.", "Another structure of this formula, a measured one (COD 9010984) in space group P6_3/mmc too but with its atoms arranged differently, lies 31 meV per atom below the crystal."]}, "run_times": {"this_calculation": ["r²SCAN single point with force-theorem magnetic anisotropy, stopped by an error (4 atoms, 400 k-points, spin-polarised): 38 s on 16 vCPUs (Intel Xeon)."]}}